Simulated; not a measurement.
{"formula": "La2PdGe3", "space_group": "Fmmm", "property": "optical response and colour of a metal", "method": {"name": "r²SCAN", "program": "dft", "known_error": "In our tests on 21 metals, its reflectance near 633 nm missed the measured one by 4 percentage points in the median, but by 19 to 28 in copper, TiN and AuAl₂, and in an earlier test by 38 in VN."}, "notes": ["The spectrum is that of independent particles, without local fields or spin–orbit coupling. The free electrons' damping isn't calculated, but taken as 0.1 eV. The transitions between bands are smeared by 0.1 eV, and their lifetimes, which would smooth peaks and dips, are left out.", "A reflectance is a flat surface's at normal incidence, and the colour is that of its mirror reflection in daylight. They and ε are means over polarisations. The film is free-standing and has that mean ε, and the sunlight is AM1.5G. The sphere is far smaller than the wavelength, and a value for a range is a mean over photon energy.", "r²SCAN misplaces the f levels of La, so the transitions from or to them are unreliable.", "The lowest plasmon is taken as the first energy at which ε₁ rises through zero with an ε₂ under 2, or under 5 if that zero is sharp. The strongest peak of energy loss can lie far higher. Over 8 eV ε₁ often grazes zero, so the plasmon can be many eV wide, and another zero could have counted. Its energy hasn't been tested against measurement."], "values": {"unscreened_plasma_energy_of_free_electrons_eV": 2.52, "least_unscreened_plasma_energy_over_polarisations_eV": 2.34, "polarisation_of_plasmon_and_onset": "along c", "lowest_plasmon_eV": 13.41, "interband_onset_eV": null, "reflectance_percent": {"450 nm": 45, "550 nm": 47, "633 nm": 48, "650 nm": 48}, "permittivity_at_633_nm": {"ε1": 3.7, "ε2": 17}, "interband_ε2": {"0.5 eV": 19, "0.75 eV": 19, "1 eV": 19, "1.25 eV": 23, "1.5 eV": 23, "2 eV": 16, "3 eV": 15, "5 eV": 8.9}, "colour_CIELAB": {"L*": 74, "a*": -1, "b*": 2, "C*": 2}, "sunlight_absorbed_by_an_opaque_piece_percent": 51, "daylight_through_a_10_nm_film_percent": 27, "width_of_hyperbolic_range_eV": 0.0, "absorption_of_a_small_sphere_in_water_um2_per_um3": {"400 to 700 nm": 13, "700 to 1350 nm": 4.9}, "mean_interband_ε2_from_800_to_2500_nm": 21}, "structure": {"cell": {"a": 8.597, "b": 8.75, "c": 14.839}, "sites": [["La", "8f", 0.25, 0.25, 0.25], ["La", "8h", 0, 0.2472, 0], ["Pd", "8i", 0, 0, 0.3336], ["Ge", "8i", 0, 0, 0.1677], ["Ge", "16n", 0.2481, 0, 0.4161]], "relaxed_in": "r²SCAN", "starting_structure": "a calculated one from the Alexandria database"}, "ground_state": {"method": "r²SCAN", "program": "dft", "energy_above_hull_meV_per_atom": 0, "magnetic_order": "none"}, "notes_on_the_results": {"notes": ["The free electrons' plasma energy is 2.52 eV (2.5 along a, 2.3 along b and 2.7 along c). The plasmon is given for light polarised along c, where the crystal conducts best. That polarisation's ε₁ first rises through zero at 0.58 eV, but with an ε₂ of 22 that is too damped to count as a plasmon. The lowest zero that is sharp, or has little loss, is the plasmon at 13.41 eV.", "Up to 8 eV, the mean ε₂ of the transitions between bands has a local peak of 23 at 1.6 eV. For light polarised along c, the ε₂ of the transitions between bands is already over 1 at 0.3 eV, the lowest energy that is looked at, so no onset is given. A clear window, in which it stays under 1 just above the plasmon, is looked for only where the plasmon lies under 5 eV.", "At 633 nm, by axis, ε is −0.23 + 23i along a, 9.1 + 9.5i along b and 2.2 + 19i along c. Depending on the polarisation, it reflects 56% along a, 36% along b and 51% along c, a contrast of 20 points.", "The absorption of a small sphere of it in water has no strong, clear peak between 0.5 and 5 eV, but rises to 55 μm² per μm³ by 5 eV. The sphere's plasmon needs ε₁ near −3.5 and a small ε₂.", "From 4.20 eV to 6.26 eV, ε₁ is negative for one polarisation and positive for another, and that is the widest of several such stretches. But to count as hyperbolic it has to be larger in size than ε₂ in both, and no such range is 0.05 eV wide. Within that stretch it comes nearest at 5.44 eV, where ε is −2.6 + 7.6i along a, 2.2 + 6.9i along b and −2.4 + 8.3i along c."]}, "run_times": {"this_property": ["r²SCAN single point with independent-particle optics (12 atoms, 200 k-points, 100-point k-mesh for the optics, 220 bands, k·p interpolation between the k-points): 2.5 min on 4 vCPUs (AMD EPYC)."]}}